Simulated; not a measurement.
{"material": "Ti₅Si₃ on InGaP₂(110)", "family": "semiconductors under one contact", "design": {"semiconductor": "InGaP2", "face": "(110)", "contact": "Ti5Si3"}, "name": "Ti₅Si₃ on InGaP₂(110)", "semiconductor": "InGaP2", "semiconductor_face": "(110)", "contact": "Ti5Si3", "contact_structure": "Mn₅Si₃ type", "contact_space_group": "P6_3/mcm", "spin": "none, so any magnetic order is left out", "terminating_element": null, "segregated_element": null, "method": "Periodic cells of alternating semiconductor and contact, each with two interfaces and its own orientation of the contact, which takes the strain. The learned potential PET-MAD chose each cell's endings and arrangement. Our DFT code then relaxed all but the semiconductor's middle in r²SCAN (PAW, 480 eV). A barrier joins r²SCAN's Fermi level to the bulk's HSE06 band edges through the electrostatic potential in that middle, with spin–orbit coupling in the valence edge. It and the interface energy are means of the cell's two interfaces. The interface energy is against the bulk semiconductor and the strained contact, whose strain energy is the learned potential's, at the chemical potentials given, which are in the middle of any range that is left free, and against the pure element for any added atoms. That with no reservoir has each cell at the potentials that favour it least, of those that the two crystals allow with the difference between the two mixed elements held as given. A relaxation has settled once its forces are under 0.12 eV/Å and the next step promises under 0.03 eV, or once they are under 0.35 eV/Å and two steps have gained under 0.03 eV.", "check_against_measurements": {"summary": "The calculated electron barriers were compared with 84 published values, for cleanly laid metals and a few silicides on 16 semiconductors, and their difference between two semiconductors under one contact was 0.42 eV off (root mean square), or 0.38 eV without two partly finished cases. Diamond, SiC, GaN and ZnO were then set aside, as their barriers had been 0.6 to 1.2 eV off in separate checks of changing the contact, and on the other eleven it was 0.30 eV off, against 0.58 eV for predicting none, with barriers that were 0.16 eV too low on average, and nearly 0.4 eV on ZnS, ZnTe and CdTe. The difference between two contacts on one III–V crystal was worse than predicting none, and so was that between two nitrides or other such compounds on Si or Ge. On Ge, counting a later comparison, six of the seven contacts that were calculated under 0.35 eV measure 0.49 to 0.60. The ordered alloys, InAs, GaSb, AlSb, AlP, BP, BAs, BeTe, CdSe, the polar faces of CdS, compound contacts on any of these but Si and Ge, hole barriers, interface energies and the effect of changing the face are unchecked.", "properties": {"electron barrier": {"bar": "missed, with an error in a change of 0.42 eV, against a bar of 0.40 and 1.50 for predicting no change, once two partly finished cases are counted", "least_change_taken_as_resolved": "0.45 eV"}}, "failed": {"a barrier's change between two contacts on one III–V crystal": "an error in a change of 0.22 eV, against a bar of 0.40 and 0.17 for predicting no change", "a barrier's change between two nitrides or other such compounds on Si or Ge": "an error in a change of 0.36 eV, against a bar of 0.40 and 0.26 for predicting no change"}}, "notes": ["every interface is clean and at 0 K; the search lets the outer 3 to 4 Å of each crystal mix, which for a reactive metal can take up most or all of the contact, as that may be only 11 Å thick", "the search is short and can miss the lowest arrangement, and the barriers have no image lowering or band bending", "the k-mesh is shifted to leave out the zone's centre, so states at a band's very edge aren't sampled; a negative barrier means that the Fermi level lies in the band, and its size is rough", "VASP supplied the band edges' small steps from the k-mesh to the true extrema, and the spin–orbit shift", "the two mixed elements' chemical potentials differ as the energies of formation of InP and GaP do, or as nearly as the contact allows", "InGaP₂ is an ordered crystal, which stands for the alloy with equal parts"], "caution": "Some of these results are doubtful; see the notes after them.", "electron_barrier_eV": 0.79, "hole_barrier_eV": 0.95, "hse06_band_gap_eV": 1.73, "interface_energy_J_per_m2": 0.22, "interface_energy_with_no_reservoir_J_per_m2": 1.14, "values_are": "means over the cells", "cells_without_a_result": 0, "barrier_standard_error_eV": 0.31, "barrier_standard_error_is": "from the difference between a cell's two interfaces", "chemical_potentials_against_the_elements_eV": {"In": -0.35, "Ga": -0.64, "P": -0.35, "Ti": -0.65, "Si": -1.08}, "cells": [{"contact_face": "(10-10)", "contact_strains_percent": [-3.7, -6.4], "area_angstrom2": 68.6, "formula": "Ga18In19P41Si24Ti50", "electron_barrier_eV": 0.79, "hole_barrier_eV": 0.95, "interface_energy_J_per_m2": 0.22, "rough_electron_barriers_at_the_semiconductors_upper_and_lower_faces_from_the_field_in_its_middle_eV": [0.48, 1.09], "depth_of_the_deepest_atom_whose_bonding_differs_from_the_bulks_angstrom": 3.9, "k_mesh": [4, 4, 1], "largest_force_eV_per_angstrom": 0.096, "relaxation_settled": true, "thickest_mixed_layer_angstrom": 2.0, "contact_atoms": 74, "contact_atoms_over_3.6_angstrom_from_the_semiconductors": 50, "structure_from_the_learned_potential": {"lattice_angstrom": [[4.002, 5.714, 0.0], [-8.004, 5.714, 0.0], [-1.572, 1.464, 40.746]], "species": ["Ti", "Ti", "Ti", "Ti", "Si", "Si", "Si", "Si", "Si", "Si", "Si", "Si", "Ti", "Ti", "Ti", "Ti", "Ti", "Ti", "Ti", "Ti", "P", "P", "P", "P", "Ti", "Ga", "P", "In", "Ga", "In", "In", "In", "P", "P", "P", "Ga", "P", "Ga", "P", "Ga", "P", "P", "In", "P", "In", "P", "In", "Ga", "P", "Ga", "P", "Ga", "P", "P", "In", "P", "In", "P", "In", "Ga", "P", "Ga", "P", "Ga", "P", "P", "In", "P", "In", "P", "In", "Ga", "P", "Ga", "P", "Ga", "P", "P", "P", "In", "In", "P", "In", "Ga", "P", "Ga", "Ga", "P", "P", "Ga", "In", "In", "In", "Ti", "P", "P", "P", "P", "P", "Ti", "P", "Ti", "Ti", "Ti", "Ti", "Ti", "Ti", "Ti", "Si", "Si", "Si", "Si", "Ti", "Ti", "Ti", "Ti", "Ti", "Ti", "Ti", "Ti", "Ti", "Ti", "Ti", "Ti", "Si", "Si", "Si", "Si", "Si", "Si", "Si", "Si", "Ti", "Ti", "Ti", "Ti", "Ti", "Ti", "Ti", "Ti", "Ti", "Ti", "Si", "Si", "Si", "Si", "Ti", "Ti", "Ti", "Ti", "Ti", "Ti"], "cartesian_positions_angstrom": [[-1.258, 9.98, -15.26], [-3.3, 11.389, -15.188], [0.781, 8.572, -15.197], [2.727, 7.112, -15.087], [0.432, 6.106, -14.633], [0.979, 2.434, -14.633], [-3.023, 5.339, -14.652], [-3.483, 8.904, -14.665], [-5.442, 6.112, -13.634], [-1.06, 8.124, -13.62], [-1.506, 3.255, -13.25], [3.018, 5.28, -13.234], [0.742, 4.306, -12.801], [-5.263, 8.488, -12.744], [-3.257, 7.121, -12.664], [-1.28, 5.744, -12.579], [-3.817, 4.308, -12.415], [1.182, 7.104, -12.303], [-2.659, 9.955, -12.423], [0.286, 1.414, -12.167], [-5.329, 6.135, -11.423], [-1.025, 8.077, -11.408], [1.216, 3.146, -10.751], [-3.689, 8.587, -10.76], [2.996, 4.789, -10.553], [0.188, 5.39, -10.229], [2.272, 7.097, -10.129], [-2.729, 5.92, -9.887], [-6.98, 6.406, -9.496], [-6.053, 8.564, -8.005], [-2.04, 8.428, -8.192], [-2.024, 2.851, -8.014], [-0.021, 4.466, -7.983], [-3.993, 10.167, -8.058], [-4.03, 4.423, -8.07], [-4.002, 5.714, -6.003], [-2.001, 7.021, -6.003], [4.002, 5.714, -6.003], [-6.003, 7.021, -6.003], [0.0, 5.714, -6.003], [2.001, 7.021, -6.003], [-4.002, 4.406, -4.002], [-2.001, 8.57, -4.002], [-4.002, 10.119, -4.002], [2.001, 2.857, -4.002], [0.0, 4.406, -4.002], [-2.001, 2.857, -4.002], [-4.002, 5.714, -2.001], [-2.001, 7.021, -2.001], [4.002, 5.714, -2.001], [-6.003, 7.021, -2.001], [0.0, 5.714, -2.001], [2.001, 7.021, -2.001], [-4.002, 4.406, 0.0], [-2.001, 8.57, 0.0], [-4.002, 10.119, 0.0], [2.001, 2.857, 0.0], [0.0, 4.406, 0.0], [-2.001, 2.857, 0.0], [-4.002, 5.714, 2.001], [-2.001, 7.021, 2.001], [4.002, 5.714, 2.001], [-6.003, 7.021, 2.001], [0.0, 5.714, 2.001], [2.001, 7.021, 2.001], [-4.002, 4.406, 4.002], [-2.001, 8.57, 4.002], [-4.002, 10.119, 4.002], [2.001, 2.857, 4.002], [0.0, 4.406, 4.002], [-2.001, 2.857, 4.002], [-4.002, 5.714, 6.003], [-2.001, 7.021, 6.003], [4.002, 5.714, 6.003], [-6.003, 7.021, 6.003], [0.0, 5.714, 6.003], [2.001, 7.021, 6.003], [0.065, 4.323, 7.822], [-4.004, 4.405, 7.962], [-1.994, 8.58, 8.012], [-1.966, 2.851, 8.022], [-4.04, 10.08, 8.121], [-6.032, 8.426, 8.133], [0.218, 5.597, 9.744], [-1.768, 6.85, 9.833], [-3.607, 5.431, 10.017], [3.737, 5.641, 10.115], [1.912, 7.176, 10.156], [-6.587, 7.379, 10.547], [0.947, 3.941, 11.331], [-3.33, 3.518, 11.828], [-4.596, 6.789, 12.131], [-1.506, 7.439, 12.247], [-0.712, 1.573, 12.381], [3.038, 4.574, 12.395], [-0.909, 3.984, 12.777], [1.372, 6.716, 14.19], [0.964, 1.741, 14.274], [-2.582, 9.559, 14.324], [1.134, 4.226, 14.323], [-3.157, 4.704, 14.423], [-4.837, 8.58, 14.409], [-0.88, 5.676, 14.525], [-2.92, 7.113, 14.578], [3.618, 5.562, 14.763], [-0.405, 8.449, 14.795], [-1.359, 2.889, 15.013], [-5.358, 5.729, 15.084], [2.546, 4.141, 16.642], [-0.21, 4.418, 16.68], [-1.409, 7.027, 16.702], [-4.291, 7.309, 16.725], [1.292, 6.59, 16.748], [1.009, 1.971, 16.784], [-2.735, 9.43, 16.819], [-2.945, 4.859, 16.865], [-0.352, 8.547, 18.414], [3.634, 5.672, 18.384], [-5.322, 5.765, 18.421], [-1.309, 2.911, 18.406], [-2.835, 7.156, 18.897], [1.166, 4.295, 18.883], [-4.845, 8.588, 18.901], [-0.831, 5.724, 18.894], [-2.6, 9.629, 19.382], [1.407, 6.771, 19.359], [-3.067, 4.681, 19.4], [0.917, 1.814, 19.366], [-4.597, 6.769, 20.759], [-0.6, 3.918, 20.757], [-1.075, 7.535, 20.762], [2.927, 4.683, 20.751], [-6.84, 5.728, 21.211], [-2.837, 2.862, 21.22], [-4.83, 4.296, 21.224], [-0.848, 1.439, 21.217], [-3.318, 8.623, 21.706], [0.686, 5.766, 21.713], [-2.354, 5.685, 21.728], [1.641, 2.83, 21.699], [-4.716, 6.581, 23.41], [-0.713, 3.753, 23.422], [-3.403, 4.131, 23.411], [0.547, 1.312, 23.37], [-2.22, 10.146, 23.37], [1.732, 7.309, 23.416], [-0.96, 7.7, 23.428], [3.044, 4.873, 23.406], [-2.348, 5.678, 25.112], [1.658, 2.881, 24.967], [-3.338, 8.59, 24.959], [0.673, 5.775, 25.149]]}, "structure_relaxed_in_r2scan": {"lattice_angstrom": [[4.002, 5.714, 0.0], [-8.004, 5.714, 0.0], [-1.524, 1.49, 40.723]], "species": ["Ti", "Ti", "Ti", "Ti", "Si", "Si", "Si", "Si", "Si", "Si", "Si", "Si", "Ti", "Ti", "Ti", "Ti", "Ti", "Ti", "Ti", "Ti", "P", "P", "P", "P", "Ti", "Ga", "P", "In", "Ga", "In", "In", "In", "P", "P", "P", "Ga", "P", "Ga", "P", "Ga", "P", "P", "In", "P", "In", "P", "In", "Ga", "P", "Ga", "P", "Ga", "P", "P", "In", "P", "In", "P", "In", "Ga", "P", "Ga", "P", "Ga", "P", "P", "In", "P", "In", "P", "In", "Ga", "P", "Ga", "P", "Ga", "P", "P", "P", "In", "In", "P", "In", "Ga", "P", "Ga", "Ga", "P", "P", "Ga", "In", "In", "In", "Ti", "P", "P", "P", "P", "P", "Ti", "P", "Ti", "Ti", "Ti", "Ti", "Ti", "Ti", "Ti", "Si", "Si", "Si", "Si", "Ti", "Ti", "Ti", "Ti", "Ti", "Ti", "Ti", "Ti", "Ti", "Ti", "Ti", "Ti", "Si", "Si", "Si", "Si", "Si", "Si", "Si", "Si", "Ti", "Ti", "Ti", "Ti", "Ti", "Ti", "Ti", "Ti", "Ti", "Ti", "Si", "Si", "Si", "Si", "Ti", "Ti", "Ti", "Ti", "Ti", "Ti"], "cartesian_positions_angstrom": [[-1.306, 9.954, -15.209], [-3.351, 11.364, -15.178], [0.725, 8.554, -15.193], [2.677, 7.093, -15.056], [0.364, 6.117, -14.648], [0.951, 2.389, -14.645], [-3.076, 5.308, -14.636], [-3.526, 8.89, -14.648], [-5.514, 6.082, -13.58], [-1.095, 8.088, -13.577], [-1.579, 3.272, -13.27], [2.979, 5.229, -13.226], [0.684, 4.283, -12.855], [-5.32, 8.456, -12.72], [-3.289, 7.095, -12.653], [-1.324, 5.728, -12.585], [-3.881, 4.285, -12.39], [1.154, 7.082, -12.301], [-2.723, 9.909, -12.376], [0.201, 1.409, -12.214], [-5.384, 6.097, -11.362], [-1.048, 8.036, -11.337], [1.109, 3.173, -10.784], [-3.799, 8.459, -10.699], [2.958, 4.699, -10.538], [0.16, 5.402, -10.228], [2.267, 7.034, -10.124], [-2.728, 5.931, -9.876], [-7.015, 6.383, -9.508], [-6.003, 8.521, -8.06], [-1.959, 8.421, -8.243], [-1.974, 2.856, -8.02], [0.033, 4.452, -7.98], [-3.924, 10.176, -8.068], [-3.973, 4.438, -8.057], [-4.002, 5.714, -6.003], [-2.001, 7.021, -6.003], [4.002, 5.714, -6.003], [-6.003, 7.021, -6.003], [0.0, 5.714, -6.003], [2.001, 7.021, -6.003], [-4.002, 4.406, -4.002], [-2.001, 8.57, -4.002], [-4.002, 10.119, -4.002], [2.001, 2.857, -4.002], [0.0, 4.406, -4.002], [-2.001, 2.857, -4.002], [-4.002, 5.714, -2.001], [-2.001, 7.021, -2.001], [4.002, 5.714, -2.001], [-6.003, 7.021, -2.001], [0.0, 5.714, -2.001], [2.001, 7.021, -2.001], [-4.002, 4.406, 0.0], [-2.001, 8.57, 0.0], [-4.002, 10.119, 0.0], [2.001, 2.857, 0.0], [0.0, 4.406, 0.0], [-2.001, 2.857, 0.0], [-4.002, 5.714, 2.001], [-2.001, 7.021, 2.001], [4.002, 5.714, 2.001], [-6.003, 7.021, 2.001], [0.0, 5.714, 2.001], [2.001, 7.021, 2.001], [-4.002, 4.406, 4.002], [-2.001, 8.57, 4.002], [-4.002, 10.119, 4.002], [2.001, 2.857, 4.002], [0.0, 4.406, 4.002], [-2.001, 2.857, 4.002], [-4.002, 5.714, 6.003], [-2.001, 7.021, 6.003], [4.002, 5.714, 6.003], [-6.003, 7.021, 6.003], [0.0, 5.714, 6.003], [2.001, 7.021, 6.003], [0.057, 4.318, 7.819], [-4.005, 4.407, 7.954], [-1.992, 8.576, 8.02], [-1.983, 2.857, 8.018], [-4.042, 10.084, 8.127], [-6.022, 8.426, 8.132], [0.241, 5.591, 9.751], [-1.759, 6.844, 9.845], [-3.607, 5.43, 10.018], [3.74, 5.641, 10.153], [1.923, 7.197, 10.155], [-6.559, 7.364, 10.517], [0.97, 3.887, 11.335], [-3.313, 3.483, 11.818], [-4.581, 6.819, 12.141], [-1.467, 7.402, 12.248], [-0.744, 1.537, 12.444], [3.059, 4.569, 12.391], [-0.885, 3.995, 12.743], [1.378, 6.706, 14.24], [0.938, 1.742, 14.301], [-2.583, 9.547, 14.322], [1.121, 4.222, 14.35], [-3.161, 4.694, 14.447], [-4.849, 8.574, 14.417], [-0.889, 5.671, 14.523], [-2.938, 7.097, 14.577], [3.601, 5.554, 14.746], [-0.406, 8.45, 14.721], [-1.355, 2.893, 14.988], [-5.367, 5.708, 15.107], [2.549, 4.148, 16.649], [-0.221, 4.422, 16.679], [-1.408, 7.043, 16.688], [-4.304, 7.317, 16.723], [1.277, 6.575, 16.774], [1.018, 1.999, 16.793], [-2.763, 9.421, 16.82], [-2.939, 4.887, 16.861], [-0.351, 8.561, 18.409], [3.64, 5.69, 18.38], [-5.322, 5.776, 18.435], [-1.312, 2.916, 18.407], [-2.835, 7.17, 18.883], [1.163, 4.308, 18.87], [-4.841, 8.596, 18.894], [-0.831, 5.738, 18.88], [-2.602, 9.638, 19.381], [1.403, 6.776, 19.366], [-3.064, 4.694, 19.406], [0.916, 1.835, 19.376], [-4.594, 6.773, 20.763], [-0.602, 3.922, 20.752], [-1.071, 7.547, 20.757], [2.925, 4.7, 20.747], [-6.841, 5.74, 21.22], [-2.836, 2.87, 21.233], [-4.833, 4.303, 21.237], [-0.847, 1.45, 21.235], [-3.321, 8.63, 21.704], [0.68, 5.774, 21.718], [-2.353, 5.697, 21.723], [1.649, 2.838, 21.7], [-4.731, 6.559, 23.405], [-0.722, 3.722, 23.408], [-3.397, 4.138, 23.407], [0.562, 1.316, 23.381], [-2.241, 10.16, 23.372], [1.727, 7.316, 23.417], [-0.95, 7.743, 23.414], [3.057, 4.907, 23.395], [-2.33, 5.69, 25.078], [1.668, 2.893, 24.978], [-3.36, 8.592, 24.94], [0.659, 5.781, 25.128]]}}], "notes_on_the_results": {"notes": ["in cell 1 the two interfaces together are rich in the semiconductor's anions, as the search could choose among a face's endings and add atoms; a real contact with fewer to draw on could have another barrier", "in its cell the two crystals have mixed, so the interface isn't abrupt: the barrier there is that of the mixed layer found, and not of the contact's own crystal and face, and the interface energy includes the heat of that reaction, as far as this thin cell and short search let it go", "the search could add or remove atoms at the chemical potentials given, as if from a reservoir, and the interface energy includes what that gained; had the two crystals been their only source, with pure elements left over or the alloy's proportions shifted, the same cells would give 1.14 J/m², or less if those elements reacted in turn"]}, "run_times": ["structure search with the learned potential PET-MAD (152 atoms): 1,203 s on 16 vCPUs (AMD EPYC).", "r²SCAN relaxation in our DFT code (152 atoms): 199 s on 16 vCPUs (Intel Xeon).", "r²SCAN single point in our DFT code (152 atoms): 926 s on 16 vCPUs (AMD EPYC)."]}